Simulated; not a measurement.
{"formula": "HgAsS2", "space_group": "C2", "property": "electric field gradients and quadrupole couplings", "method": {"name": "r²SCAN+rVV10", "program": "dft", "known_error": "These runs use's own PAW data, which differ from the ground state's."}, "notes": ["The gradients are for atoms at rest. Vzz is the tensor's principal value of largest size. A coupling is the size of eQVzz/h, for the isotope's tabulated quadrupole moment Q (Stone, IAEA, INDC(NDS)-0833, 2021). A site's number counts its element's sites in the structure's order.", "Spin–orbit coupling is left out, which can move the gradients at and beside Hg. In our tests it moved some heavy elements' by next to nothing, and Bi's in Bi₂Se₃ by over half.", "We haven't compared a gradient at Hg with measurement, so the known error doesn't cover it.", "The remaining notes are on the crystal's structure and ground state.", "The gap in r²SCAN+rVV10 is typically 20 to 30% too narrow, by our tests."], "structure": {"cell": {"a": 12.001, "b": 5.678, "c": 6.574, "beta": 119.54}, "sites": [["Hg", "4c", 0.1947, 0, 0.1551], ["As", "4c", 0.0449, 0.6039, 0.3638], ["S", "4c", 0.0657, 0.9957, 0.3409], ["S", "4c", 0.1439, 0.5192, 0.9641]], "relaxed_in": "r²SCAN+rVV10", "starting_structure": "a calculated one from the Alexandria database"}, "values": {"sites": {"Hg": {"Vzz_1e21_V_per_m2": -54.1, "asymmetry": 0.17, "Vzz_axis": "towards a neighbouring S", "isotope": "201Hg", "quadrupole_coupling_size_MHz": 506, "highest_NQR_line_MHz": 254}, "As": {"Vzz_1e21_V_per_m2": -18.3, "asymmetry": 0.56, "isotope": "75As", "quadrupole_coupling_size_MHz": 138, "highest_NQR_line_MHz": 72.4}, "S1": {"Vzz_1e21_V_per_m2": -16.4, "asymmetry": 0.57, "isotope": "33S", "quadrupole_coupling_size_MHz": 27.6, "highest_NQR_line_MHz": 14.5}, "S2": {"Vzz_1e21_V_per_m2": -14.4, "asymmetry": 0.72, "isotope": "33S", "quadrupole_coupling_size_MHz": 24.1, "highest_NQR_line_MHz": 13.1}}}, "ground_state": {"method": "r²SCAN+rVV10", "program": "dft", "energy_above_hull_meV_per_atom": 47, "magnetic_order": "none"}, "run_times": {"this_property": ["r²SCAN+rVV10 single point with electric field gradients (8 atoms, 240 k-points): 49 s on 4 vCPUs (Intel Xeon)."]}}